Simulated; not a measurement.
{"formula": "RuPdAs", "space_group": "F-43m", "property": "Mössbauer parameters", "of": {"nucleus": "99Ru"}, "method": {"name": "r²SCAN", "program": "dft", "known_error": "In our tests its isomer shifts missed 11 measured ones by 0.06 mm/s on average, of a range of 1.9."}, "notes": ["The parameters are for atoms at rest. Velocities are for the γ ray of 89.4 keV.", "The isomer shift is against Ru metal, from the density at the nucleus by a straight line that is fitted to the measured shifts of 11 sites. Four of those are complex ions, which we calculated in salts of our own choice."], "values": {"sites": {"Ru": {"isomer_shift_mm_per_s": -0.75, "quadrupole_coupling_mm_per_s": 0}}}, "structure": {"cell": {"a": 5.745}, "sites": [["Ru", "4a", 0, 0, 0], ["Pd", "4b", 0.5, 0.5, 0.5], ["As", "4c", 0.25, 0.25, 0.25]], "relaxed_in": "r²SCAN", "starting_structure": "a calculated one from the Open Quantum Materials Database"}, "ground_state": {"method": "r²SCAN", "program": "dft", "energy_above_hull_meV_per_atom": 85, "magnetic_order": "none"}, "notes_on_the_results": {"notes": ["By Löwdin's projections, Ru's d orbitals hold 7.55 electrons. These counts move charge from anions to cations, so they compare only between sites with like neighbours, and to about 0.03 electron."]}, "run_times": {"this_property": ["r²SCAN single point with electric field gradients, 2 runs (3 atoms): 17 s (20×20×20 k-mesh) and 31 s (28×28×28 k-mesh) on 4 vCPUs (Intel Xeon).", "r²SCAN single point (3 atoms, 16×16×16 k-mesh): 18 s on 4 vCPUs (Intel Xeon).", "Together these used 4.4 vCPU-minutes."]}}